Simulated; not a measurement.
{"material": "amorphous Ta₀.₇Ti₀.₃O₂.₃₅ on 4H-SiC", "family": "amorphous insulators on GaN and silicon carbide", "design": {"channel": "4H-SiC", "host": "Ta", "guest": "Ti", "share": 0.3, "nitrogen": 0}, "what": "one periodic stack of amorphous Ta₀.₇Ti₀.₃O₂.₃₅ and 4H-SiC(0001), with two interfaces", "formula": "Ta20Ti8C120H24O78Si120", "method": "Quenched from the melt with the learned potential PET-MAD, and partly relaxed in r²SCAN with the channel's inner planes held. The barriers use this stack's line-up, HSE06 edges for the channel, and dielectric-dependent PBE0 edges for the vibrating glass. The channel is two mirrored halves, whose backs are capped with hydrogen and face each other across a gap.", "check_against_measurements": {"summary": "Barriers for holes were compared with 18 photoemission values from three groups, mostly of simple oxides on GaN. A change of insulator within one group's values was 0.63 eV off, against 1.03 eV for predicting no change, but among the metal oxides alone it was hardly better than predicting no change. Barriers for electrons failed the same check (1.6 eV off, no better than no change), and oxynitrides, the interface's own dipole and the other properties are unchecked.", "properties": {"barrier for holes": {"bar": "missed, with an error in a change of 0.63 eV, where 0.5 was allowed and predicting no change gives 1.03", "least_change_taken_as_resolved": "0.65 eV"}}, "failed": {"barrier for electrons": "an error in a change of 1.63 eV, against a bar of 0.50 and 1.60 for predicting no change"}}, "known_limit": "Against 12 measured cases on GaN and SiC, ten of this method's conduction edges were within about 0.8 eV, as often high as low. MgO's was about 3 eV too low, and that of an oxide of Al and Ti 1.5 eV too high. So a change in the barrier for electrons between insulators was no better than predicting none.", "caveats": ["By our own rule, a cell is partly crystallised if its cations' strongest Bragg peak is over half a perfect crystal's. Glassy ones have 0.15 to 0.4 of it, and some lie between.", "The hybrid's gaps of these glasses can miss those of real films by about 2 eV either way. Silica's is 9.9 eV against a measured 8.9 (Afanas'ev and Stesmans, 2000), and MgO's barriers on GaN are 2.3 eV for holes and 0.1 for electrons, against a measured 1.2 and 2.8 (Supardan and colleagues, 2019)."], "quench_ps": 14.1, "partly_crystallised": false, "strongest_bragg_peak_of_the_cations": 0.237, "barriers_ev": {"electrons": 0.045, "holes": 2.016}, "r2scan_gap_at_one_k_point_ev": 2.378, "largest_force_left_ev_angstrom": 0.049, "structure_from_learned_potential": {"lattice_angstrom": [[9.228, 5.328, 0.0], [-9.228, 5.328, 0.0], [0.0, 0.0, 45.324]], "sites_fractional": [["Si", 0.9993, 0.5033, 0.604], ["Si", 0.1651, 0.8353, 0.6031], ["Si", 0.0023, 0.0041, 0.6028], ["Si", 0.1653, 0.3367, 0.6037], ["Si", 0.3281, 0.6647, 0.6058], ["Si", 0.331, 0.1664, 0.6045], ["Si", 0.4918, 0.5014, 0.6063], ["Si", 0.6674, 0.8378, 0.6051], ["Si", 0.4966, 0.0044, 0.6063], ["Si", 0.6649, 0.3365, 0.6045], ["Si", 0.8332, 0.6725, 0.6051], ["Si", 0.8322, 0.1709, 0.6049], ["C", 0.1651, 0.6686, 0.5907], ["C", 0.3318, 0.0007, 0.59], ["C", 0.1671, 0.1701, 0.5903], ["C", 0.331, 0.503, 0.5899], ["C", 0.4982, 0.8356, 0.5931], ["C", 0.4979, 0.3362, 0.5919], ["C", 0.6639, 0.6683, 0.592], ["C", 0.8329, 0.0039, 0.5909], ["C", 0.6639, 0.1681, 0.5912], ["C", 0.8323, 0.5046, 0.5911], ["C", 0.9992, 0.8351, 0.59], ["C", 0.9976, 0.3359, 0.5904], ["Si", 0.1665, 0.6667, 0.549], ["Si", 0.3334, 0.0001, 0.5489], ["Si", 0.1671, 0.1674, 0.5489], ["Si", 0.3332, 0.5008, 0.549], ["Si", 0.4996, 0.8336, 0.55], ["Si", 0.4995, 0.3339, 0.5497], ["Si", 0.6658, 0.6666, 0.5497], ["Si", 0.833, 0.0008, 0.5491], ["Si", 0.6658, 0.1666, 0.5494], ["Si", 0.8331, 0.5009, 0.5492], ["Si", 0.9998, 0.8333, 0.5487], ["Si", 0.9995, 0.3337, 0.549], ["C", 0.1667, 0.5, 0.5353], ["C", 0.3333, 0.8333, 0.5353], ["C", 0.1667, 1.0, 0.5353], ["C", 0.3333, 0.3333, 0.5353], ["C", 0.5, 0.6667, 0.5353], ["C", 0.5, 0.1667, 0.5353], ["C", 0.6667, 0.5, 0.5353], ["C", 0.8333, 0.8333, 0.5353], ["C", 0.6667, 1.0, 0.5353], ["C", 0.8333, 0.3333, 0.5353], ["C", 0.0, 0.6667, 0.5353], ["C", 0.0, 0.1667, 0.5353], ["Si", 0.1667, 0.5, 0.4935], ["Si", 0.3333, 0.8333, 0.4935], ["Si", 0.1667, 1.0, 0.4935], ["Si", 0.3333, 0.3333, 0.4935], ["Si", 0.5, 0.6667, 0.4935], ["Si", 0.5, 0.1667, 0.4935], ["Si", 0.6667, 0.5, 0.4935], ["Si", 0.8333, 0.8333, 0.4935], ["Si", 0.6667, 1.0, 0.4935], ["Si", 0.8333, 0.3333, 0.4935], ["Si", 0.0, 0.6667, 0.4935], ["Si", 0.0, 0.1667, 0.4935], ["C", 0.1667, 0.6667, 0.4796], ["C", 0.3333, 0.0, 0.4796], ["C", 0.1667, 0.1667, 0.4796], ["C", 0.3333, 0.5, 0.4796], ["C", 0.5, 0.8333, 0.4796], ["C", 0.5, 0.3333, 0.4796], ["C", 0.6667, 0.6667, 0.4796], ["C", 0.8333, 0.0, 0.4796], ["C", 0.6667, 0.1667, 0.4796], ["C", 0.8333, 0.5, 0.4796], ["C", 0.0, 0.8333, 0.4796], ["C", 0.0, 0.3333, 0.4796], ["Si", 0.1667, 0.6667, 0.438], ["Si", 0.3333, 0.0, 0.438], ["Si", 0.1667, 0.1667, 0.438], ["Si", 0.3333, 0.5, 0.438], ["Si", 0.5, 0.8333, 0.438], ["Si", 0.5, 0.3333, 0.438], ["Si", 0.6667, 0.6667, 0.438], ["Si", 0.8333, 0.0, 0.438], ["Si", 0.6667, 0.1667, 0.438], ["Si", 0.8333, 0.5, 0.438], ["Si", 0.0, 0.8333, 0.438], ["Si", 0.0, 0.3333, 0.438], ["C", 1.0, 0.5, 0.4242], ["C", 0.1667, 0.8333, 0.4242], ["C", 0.0, 0.0, 0.4242], ["C", 0.1667, 0.3333, 0.4242], ["C", 0.3333, 0.6667, 0.4242], ["C", 0.3333, 0.1667, 0.4242], ["C", 0.5, 0.5, 0.4242], ["C", 0.6667, 0.8333, 0.4242], ["C", 0.5, 1.0, 0.4242], ["C", 0.6667, 0.3333, 0.4242], ["C", 0.8333, 0.6667, 0.4242], ["C", 0.8333, 0.1667, 0.4242], ["Si", 1.0, 0.5, 0.3824], ["Si", 0.1667, 0.8333, 0.3824], ["Si", 0.0, 0.0, 0.3824], ["Si", 0.1667, 0.3333, 0.3824], ["Si", 0.3333, 0.6667, 0.3824], ["Si", 0.3333, 0.1667, 0.3824], ["Si", 0.5, 0.5, 0.3824], ["Si", 0.6667, 0.8333, 0.3824], ["Si", 0.5, 1.0, 0.3824], ["Si", 0.6667, 0.3333, 0.3824], ["Si", 0.8333, 0.6667, 0.3824], ["Si", 0.8333, 0.1667, 0.3824], ["C", 0.1667, 0.6667, 0.3685], ["C", 0.3333, 0.0, 0.3685], ["C", 0.1667, 0.1667, 0.3685], ["C", 0.3333, 0.5, 0.3685], ["C", 0.5, 0.8333, 0.3685], ["C", 0.5, 0.3333, 0.3685], ["C", 0.6667, 0.6667, 0.3685], ["C", 0.8333, 0.0, 0.3685], ["C", 0.6667, 0.1667, 0.3685], ["C", 0.8333, 0.5, 0.3685], ["C", 0.0, 0.8333, 0.3685], ["C", 0.0, 0.3333, 0.3685], ["H", 0.1667, 0.6667, 0.3449], ["H", 0.3333, 0.0, 0.3449], ["H", 0.1667, 0.1667, 0.3449], ["H", 0.3333, 0.5, 0.3449], ["H", 0.5, 0.8333, 0.3449], ["H", 0.5, 0.3333, 0.3449], ["H", 0.6667, 0.6667, 0.3449], ["H", 0.8333, 0.0, 0.3449], ["H", 0.6667, 0.1667, 0.3449], ["H", 0.8333, 0.5, 0.3449], ["H", 0.0, 0.8333, 0.3449], ["H", 0.0, 0.3333, 0.3449], ["Si", 0.9979, 0.5036, 0.0003], ["Si", 0.1714, 0.8381, 0.0002], ["Si", 0.0012, 0.0028, 0.0001], ["Si", 0.1672, 0.3365, 0.0005], ["Si", 0.3294, 0.6652, 0.0003], ["Si", 0.3333, 0.1684, 0.001], ["Si", 0.5028, 0.5056, 0.0001], ["Si", 0.6659, 0.8315, 0.9992], ["Si", 0.4979, 0.0028, 0.9988], ["Si", 0.6686, 0.3375, 0.9997], ["Si", 0.8322, 0.6685, 0.0013], ["Si", 0.836, 0.1678, 0.9982], ["C", 0.1652, 0.6682, 0.014], ["C", 0.3349, 0.0032, 0.0151], ["C", 0.1665, 0.1697, 0.0141], ["C", 0.3335, 0.5011, 0.0141], ["C", 0.4989, 0.8342, 0.0123], ["C", 0.5009, 0.3365, 0.0134], ["C", 0.6676, 0.6694, 0.0148], ["C", 0.8323, 0.9999, 0.0131], ["C", 0.6683, 0.1681, 0.0122], ["C", 0.8336, 0.5026, 0.0149], ["C", 0.0016, 0.836, 0.0132], ["C", 0.9999, 0.3363, 0.0134], ["Si", 0.1663, 0.6669, 0.0556], ["Si", 0.3339, 0.0005, 0.0558], ["Si", 0.1666, 0.1672, 0.0557], ["Si", 0.3333, 0.5, 0.0556], ["Si", 0.4999, 0.8337, 0.0548], ["Si", 0.5004, 0.3339, 0.0553], ["Si", 0.6668, 0.6672, 0.0559], ["Si", 0.8328, 0.9998, 0.0551], ["Si", 0.667, 0.1668, 0.0547], ["Si", 0.8334, 0.5003, 0.0559], ["Si", 0.0004, 0.834, 0.0553], ["Si", 0.9997, 0.3338, 0.0553], ["C", 0.1667, 0.5, 0.0693], ["C", 0.3333, 0.8333, 0.0693], ["C", 0.1667, 1.0, 0.0693], ["C", 0.3333, 0.3333, 0.0693], ["C", 0.5, 0.6667, 0.0693], ["C", 0.5, 0.1667, 0.0693], ["C", 0.6667, 0.5, 0.0693], ["C", 0.8333, 0.8333, 0.0693], ["C", 0.6667, 1.0, 0.0693], ["C", 0.8333, 0.3333, 0.0693], ["C", 0.0, 0.6667, 0.0693], ["C", 0.0, 0.1667, 0.0693], ["Si", 0.1667, 0.5, 0.1111], ["Si", 0.3333, 0.8333, 0.1111], ["Si", 0.1667, 1.0, 0.1111], ["Si", 0.3333, 0.3333, 0.1111], ["Si", 0.5, 0.6667, 0.1111], ["Si", 0.5, 0.1667, 0.1111], ["Si", 0.6667, 0.5, 0.1111], ["Si", 0.8333, 0.8333, 0.1111], ["Si", 0.6667, 1.0, 0.1111], ["Si", 0.8333, 0.3333, 0.1111], ["Si", 0.0, 0.6667, 0.1111], ["Si", 0.0, 0.1667, 0.1111], ["C", 0.1667, 0.6667, 0.125], ["C", 0.3333, 0.0, 0.125], ["C", 0.1667, 0.1667, 0.125], ["C", 0.3333, 0.5, 0.125], ["C", 0.5, 0.8333, 0.125], ["C", 0.5, 0.3333, 0.125], ["C", 0.6667, 0.6667, 0.125], ["C", 0.8333, 0.0, 0.125], ["C", 0.6667, 0.1667, 0.125], ["C", 0.8333, 0.5, 0.125], ["C", 0.0, 0.8333, 0.125], ["C", 0.0, 0.3333, 0.125], ["Si", 0.1667, 0.6667, 0.1667], ["Si", 0.3333, 0.0, 0.1667], ["Si", 0.1667, 0.1667, 0.1667], ["Si", 0.3333, 0.5, 0.1667], ["Si", 0.5, 0.8333, 0.1667], ["Si", 0.5, 0.3333, 0.1667], ["Si", 0.6667, 0.6667, 0.1667], ["Si", 0.8333, 0.0, 0.1667], ["Si", 0.6667, 0.1667, 0.1667], ["Si", 0.8333, 0.5, 0.1667], ["Si", 0.0, 0.8333, 0.1667], ["Si", 0.0, 0.3333, 0.1667], ["C", 1.0, 0.5, 0.1804], ["C", 0.1667, 0.8333, 0.1804], ["C", 0.0, 0.0, 0.1804], ["C", 0.1667, 0.3333, 0.1804], ["C", 0.3333, 0.6667, 0.1804], ["C", 0.3333, 0.1667, 0.1804], ["C", 0.5, 0.5, 0.1804], ["C", 0.6667, 0.8333, 0.1804], ["C", 0.5, 1.0, 0.1804], ["C", 0.6667, 0.3333, 0.1804], ["C", 0.8333, 0.6667, 0.1804], ["C", 0.8333, 0.1667, 0.1804], ["Si", 1.0, 0.5, 0.2222], ["Si", 0.1667, 0.8333, 0.2222], ["Si", 0.0, 0.0, 0.2222], ["Si", 0.1667, 0.3333, 0.2222], ["Si", 0.3333, 0.6667, 0.2222], ["Si", 0.3333, 0.1667, 0.2222], ["Si", 0.5, 0.5, 0.2222], ["Si", 0.6667, 0.8333, 0.2222], ["Si", 0.5, 1.0, 0.2222], ["Si", 0.6667, 0.3333, 0.2222], ["Si", 0.8333, 0.6667, 0.2222], ["Si", 0.8333, 0.1667, 0.2222], ["C", 0.1667, 0.6667, 0.2361], ["C", 0.3333, 0.0, 0.2361], ["C", 0.1667, 0.1667, 0.2361], ["C", 0.3333, 0.5, 0.2361], ["C", 0.5, 0.8333, 0.2361], ["C", 0.5, 0.3333, 0.2361], ["C", 0.6667, 0.6667, 0.2361], ["C", 0.8333, 0.0, 0.2361], ["C", 0.6667, 0.1667, 0.2361], ["C", 0.8333, 0.5, 0.2361], ["C", 0.0, 0.8333, 0.2361], ["C", 0.0, 0.3333, 0.2361], ["H", 0.1667, 0.6667, 0.2597], ["H", 0.3333, 0.0, 0.2597], ["H", 0.1667, 0.1667, 0.2597], ["H", 0.3333, 0.5, 0.2597], ["H", 0.5, 0.8333, 0.2597], ["H", 0.5, 0.3333, 0.2597], ["H", 0.6667, 0.6667, 0.2597], ["H", 0.8333, 0.0, 0.2597], ["H", 0.6667, 0.1667, 0.2597], ["H", 0.8333, 0.5, 0.2597], ["H", 0.0, 0.8333, 0.2597], ["H", 0.0, 0.3333, 0.2597], ["O", 0.7487, 0.7434, 0.698], ["Ta", 0.8374, 0.8925, 0.8727], ["Ta", 0.0145, 0.7306, 0.8272], ["O", 0.6872, 0.3599, 0.9643], ["Ti", 0.3838, 0.4031, 0.8029], ["O", 0.6929, 0.8533, 0.6421], ["O", 0.1801, 0.7112, 0.8112], ["O", 0.1752, 0.5135, 0.6884], ["O", 0.6929, 0.4114, 0.7445], ["O", 0.9468, 0.6548, 0.9108], ["O", 0.8469, 0.5535, 0.8061], ["O", 0.3778, 0.5296, 0.918], ["O", 0.6814, 0.3432, 0.6406], ["O", 0.6411, 0.513, 0.9179], ["O", 0.1758, 0.6328, 0.9098], ["Ta", 0.0159, 0.1621, 0.9374], ["O", 0.7076, 0.2323, 0.8035], ["Ta", 0.5204, 0.0635, 0.8059], ["O", 0.16, 0.3372, 0.9636], ["O", 0.2985, 0.625, 0.7515], ["O", 0.8321, 0.1869, 0.6412], ["Ta", 0.8911, 0.5272, 0.7249], ["O", 0.4601, 0.1857, 0.914], ["Ta", 0.5868, 0.7029, 0.7208], ["O", 0.005, 0.6451, 0.6932], ["O", 0.9939, 0.504, 0.6408], ["O", 0.8267, 0.6599, 0.965], ["O", 0.164, 0.21, 0.9091], ["O", 0.4934, 0.9123, 0.7817], ["Ta", 0.1474, 0.4254, 0.7598], ["O", 0.4808, 0.0077, 0.9631], ["O", 0.3552, 0.9018, 0.9052], ["O", 0.9994, 0.9934, 0.6386], ["O", 0.2981, 0.3788, 0.7676], ["O", 0.2565, 0.8792, 0.7488], ["O", 0.2616, 0.2503, 0.827], ["Ta", 0.4918, 0.8818, 0.8804], ["O", 0.2311, 0.0455, 0.6949], ["O", 0.53, 0.79, 0.911], ["O", 0.0143, 0.342, 0.9184], ["O", 0.4439, 0.5732, 0.6984], ["Ta", 0.561, 0.3511, 0.893], ["Ta", 0.8226, 0.2235, 0.8961], ["O", 0.167, 0.3426, 0.6392], ["Ta", 0.2099, 0.5139, 0.9326], ["O", 0.3259, 0.1573, 0.9651], ["Ta", 0.8373, 0.52, 0.94], ["Ti", 0.7098, 0.5404, 0.7707], ["O", 0.3737, 0.0956, 0.7933], ["O", 0.322, 0.1415, 0.6399], ["O", 0.7661, 0.3615, 0.9089], ["O", 0.3416, 0.7176, 0.8595], ["Ti", 0.1616, 0.6525, 0.6718], ["O", 0.0157, 0.0691, 0.861], ["Ta", 0.331, 0.017, 0.9391], ["Ta", 0.5883, 0.6706, 0.9319], ["O", 0.1298, 0.8242, 0.8606], ["Ti", 0.2006, 0.9781, 0.7723], ["O", 0.3664, 0.5585, 0.8166], ["Ta", 0.1224, 0.1435, 0.7115], ["Ta", 0.845, 0.8567, 0.6633], ["O", 0.1921, 0.8533, 0.9648], ["Ta", 0.309, 0.9848, 0.6652], ["O", 0.0579, 0.8746, 0.7992], ["O", 0.8514, 0.259, 0.8563], ["O", 0.4805, 0.0113, 0.6424], ["O", 0.8698, 0.0685, 0.9068], ["O", 0.6322, 0.0796, 0.8951], ["O", 0.5476, 0.8559, 0.7255], ["O", 0.0072, 0.4819, 0.7463], ["O", 0.0107, 0.022, 0.9639], ["O", 0.1664, 0.8338, 0.6403], ["Ti", 0.1347, 0.7844, 0.899], ["O", 0.8428, 0.7009, 0.6415], ["O", 0.6754, 0.8936, 0.8597], ["O", 0.0612, 0.2596, 0.7346], ["O", 0.8663, 0.767, 0.8478], ["O", 0.8592, 0.1675, 0.9626], ["O", 0.9493, 0.014, 0.6925], ["O", 0.1551, 0.9475, 0.9162], ["O", 0.4658, 0.4999, 0.6416], ["Ti", 0.8305, 0.3415, 0.6594], ["O", 0.1508, 0.0779, 0.7492], ["O", 0.3056, 0.6431, 0.9647], ["O", 0.564, 0.4366, 0.7998], ["O", 0.4897, 0.0041, 0.8438], ["O", 0.1579, 0.4023, 0.8605], ["O", 0.3044, 0.647, 0.6415], ["O", 0.8076, 0.3559, 0.6972], ["O", 0.4042, 0.3487, 0.8757], ["O", 0.661, 0.8128, 0.9631], ["O", 0.0899, 0.4191, 0.799], ["Ta", 0.1917, 0.2509, 0.8657], ["O", 0.3041, 0.8291, 0.6883], ["O", 0.9882, 0.5123, 0.9633], ["Ti", 0.3853, 0.8154, 0.7479], ["Ti", 0.3038, 0.4629, 0.6667], ["O", 0.5126, 0.5294, 0.9649], ["O", 0.6075, 0.6309, 0.7566], ["O", 0.6651, 0.3716, 0.8556], ["O", 0.764, 0.7791, 0.907], ["Ta", 0.8105, 0.3882, 0.8314], ["Ta", 0.2114, 0.5731, 0.8324], ["O", 0.885, 0.6669, 0.7502], ["O", 0.254, 0.3024, 0.6902], ["O", 0.9973, 0.5354, 0.8465]]}, "structure_after_r2scan": {"lattice_angstrom": [[9.228, 5.328, 0.0], [-9.228, 5.328, 0.0], [0.0, 0.0, 45.324]], "sites_fractional": [["Si", 0.9999, 0.5013, 0.6036], ["Si", 0.165, 0.8336, 0.6029], ["Si", 0.0011, 0.0021, 0.6029], ["Si", 0.1651, 0.334, 0.6035], ["Si", 0.3283, 0.6619, 0.6054], ["Si", 0.3305, 0.1635, 0.6045], ["Si", 0.4919, 0.4984, 0.606], ["Si", 0.6676, 0.8356, 0.605], ["Si", 0.498, 0.0026, 0.6057], ["Si", 0.6657, 0.3347, 0.6046], ["Si", 0.8333, 0.6699, 0.6046], ["Si", 0.8325, 0.1694, 0.6046], ["C", 0.1655, 0.6672, 0.5906], ["C", 0.3322, 0.9988, 0.5899], ["C", 0.1667, 0.1676, 0.5903], ["C", 0.3311, 0.5004, 0.5897], ["C", 0.4986, 0.8335, 0.593], ["C", 0.4982, 0.3337, 0.592], ["C", 0.6638, 0.6662, 0.592], ["C", 0.8325, 0.0023, 0.5909], ["C", 0.6646, 0.167, 0.591], ["C", 0.8326, 0.5026, 0.5911], ["C", 0.9992, 0.8338, 0.59], ["C", 0.9981, 0.3342, 0.5902], ["Si", 0.1665, 0.6664, 0.5489], ["Si", 0.3334, 0.9998, 0.5488], ["Si", 0.167, 0.1669, 0.5489], ["Si", 0.3331, 0.5002, 0.5489], ["Si", 0.4997, 0.8332, 0.5499], ["Si", 0.4995, 0.3333, 0.5497], ["Si", 0.6657, 0.6662, 0.5497], ["Si", 0.8329, 0.0006, 0.5491], ["Si", 0.6659, 0.1664, 0.5493], ["Si", 0.8331, 0.5006, 0.5492], ["Si", 0.9999, 0.8332, 0.5487], ["Si", 0.9996, 0.3334, 0.5489], ["C", 0.1667, 0.5, 0.5353], ["C", 0.3333, 0.8333, 0.5353], ["C", 0.1667, 1.0, 0.5353], ["C", 0.3333, 0.3333, 0.5353], ["C", 0.5, 0.6667, 0.5353], ["C", 0.5, 0.1667, 0.5353], ["C", 0.6667, 0.5, 0.5353], ["C", 0.8333, 0.8333, 0.5353], ["C", 0.6667, 1.0, 0.5353], ["C", 0.8333, 0.3333, 0.5353], ["C", 0.0, 0.6667, 0.5353], ["C", 0.0, 0.1667, 0.5353], ["Si", 0.1667, 0.5, 0.4935], ["Si", 0.3333, 0.8333, 0.4935], ["Si", 0.1667, 1.0, 0.4935], ["Si", 0.3333, 0.3333, 0.4935], ["Si", 0.5, 0.6667, 0.4935], ["Si", 0.5, 0.1667, 0.4935], ["Si", 0.6667, 0.5, 0.4935], ["Si", 0.8333, 0.8333, 0.4935], ["Si", 0.6667, 1.0, 0.4935], ["Si", 0.8333, 0.3333, 0.4935], ["Si", 0.0, 0.6667, 0.4935], ["Si", 0.0, 0.1667, 0.4935], ["C", 0.1667, 0.6667, 0.4796], ["C", 0.3333, 0.0, 0.4796], ["C", 0.1667, 0.1667, 0.4796], ["C", 0.3333, 0.5, 0.4796], ["C", 0.5, 0.8333, 0.4796], ["C", 0.5, 0.3333, 0.4796], ["C", 0.6667, 0.6667, 0.4796], ["C", 0.8333, 0.0, 0.4796], ["C", 0.6667, 0.1667, 0.4796], ["C", 0.8333, 0.5, 0.4796], ["C", 0.0, 0.8333, 0.4796], ["C", 0.0, 0.3333, 0.4796], ["Si", 0.1667, 0.6667, 0.438], ["Si", 0.3333, 0.0, 0.438], ["Si", 0.1667, 0.1667, 0.438], ["Si", 0.3333, 0.5, 0.438], ["Si", 0.5, 0.8333, 0.438], ["Si", 0.5, 0.3333, 0.438], ["Si", 0.6667, 0.6667, 0.438], ["Si", 0.8333, 0.0, 0.438], ["Si", 0.6667, 0.1667, 0.438], ["Si", 0.8333, 0.5, 0.438], ["Si", 0.0, 0.8333, 0.438], ["Si", 0.0, 0.3333, 0.438], ["C", 1.0, 0.5, 0.4242], ["C", 0.1667, 0.8333, 0.4242], ["C", 0.0, 0.0, 0.4242], ["C", 0.1667, 0.3333, 0.4242], ["C", 0.3333, 0.6667, 0.4242], ["C", 0.3333, 0.1667, 0.4242], ["C", 0.5, 0.5, 0.4242], ["C", 0.6667, 0.8333, 0.4242], ["C", 0.5, 1.0, 0.4242], ["C", 0.6667, 0.3333, 0.4242], ["C", 0.8333, 0.6667, 0.4242], ["C", 0.8333, 0.1667, 0.4242], ["Si", 1.0, 0.5, 0.3824], ["Si", 0.1667, 0.8333, 0.3824], ["Si", 0.0, 0.0, 0.3824], ["Si", 0.1667, 0.3333, 0.3824], ["Si", 0.3333, 0.6667, 0.3824], ["Si", 0.3333, 0.1667, 0.3824], ["Si", 0.5, 0.5, 0.3824], ["Si", 0.6667, 0.8333, 0.3824], ["Si", 0.5, 1.0, 0.3824], ["Si", 0.6667, 0.3333, 0.3824], ["Si", 0.8333, 0.6667, 0.3824], ["Si", 0.8333, 0.1667, 0.3824], ["C", 0.1667, 0.6667, 0.3685], ["C", 0.3333, 0.0, 0.3685], ["C", 0.1667, 0.1667, 0.3685], ["C", 0.3333, 0.5, 0.3685], ["C", 0.5, 0.8333, 0.3685], ["C", 0.5, 0.3333, 0.3685], ["C", 0.6667, 0.6667, 0.3685], ["C", 0.8333, 0.0, 0.3685], ["C", 0.6667, 0.1667, 0.3685], ["C", 0.8333, 0.5, 0.3685], ["C", 0.0, 0.8333, 0.3685], ["C", 0.0, 0.3333, 0.3685], ["H", 0.1667, 0.6667, 0.3449], ["H", 0.3333, 0.0, 0.3449], ["H", 0.1667, 0.1667, 0.3449], ["H", 0.3333, 0.5, 0.3449], ["H", 0.5, 0.8333, 0.3449], ["H", 0.5, 0.3333, 0.3449], ["H", 0.6667, 0.6667, 0.3449], ["H", 0.8333, 0.0, 0.3449], ["H", 0.6667, 0.1667, 0.3449], ["H", 0.8333, 0.5, 0.3449], ["H", 0.0, 0.8333, 0.3449], ["H", 0.0, 0.3333, 0.3449], ["Si", 0.9989, 0.5008, 0.0007], ["Si", 0.172, 0.8348, 0.0003], ["Si", 0.0015, 0.9989, 0.0007], ["Si", 0.1683, 0.3335, 0.001], ["Si", 0.3299, 0.6621, 0.0005], ["Si", 0.3339, 0.1652, 0.0009], ["Si", 0.5032, 0.5021, 0.0005], ["Si", 0.6666, 0.8286, 0.9994], ["Si", 0.4991, 0.9996, 0.9991], ["Si", 0.669, 0.3343, 0.9999], ["Si", 0.8324, 0.6654, 0.0012], ["Si", 0.8375, 0.1649, 0.998], ["C", 0.1663, 0.6658, 0.014], ["C", 0.3355, 0.0006, 0.015], ["C", 0.1673, 0.1667, 0.0141], ["C", 0.3344, 0.4986, 0.0143], ["C", 0.4995, 0.8314, 0.0123], ["C", 0.501, 0.3332, 0.0133], ["C", 0.6682, 0.6667, 0.0149], ["C", 0.8328, 0.9972, 0.0131], ["C", 0.6695, 0.1655, 0.0121], ["C", 0.8339, 0.5001, 0.0148], ["C", 0.002, 0.8326, 0.0132], ["C", 0.0006, 0.3338, 0.0133], ["Si", 0.1664, 0.6665, 0.0556], ["Si", 0.3339, 0.0001, 0.0558], ["Si", 0.1668, 0.1667, 0.0557], ["Si", 0.3334, 0.4995, 0.0557], ["Si", 0.4998, 0.833, 0.0549], ["Si", 0.5002, 0.3332, 0.0553], ["Si", 0.667, 0.6668, 0.0559], ["Si", 0.8327, 0.9993, 0.0551], ["Si", 0.6673, 0.1663, 0.0547], ["Si", 0.8334, 0.4999, 0.0559], ["Si", 0.0003, 0.8332, 0.0554], ["Si", 0.9996, 0.3333, 0.0553], ["C", 0.1667, 0.5, 0.0693], ["C", 0.3333, 0.8333, 0.0693], ["C", 0.1667, 1.0, 0.0693], ["C", 0.3333, 0.3333, 0.0693], ["C", 0.5, 0.6667, 0.0693], ["C", 0.5, 0.1667, 0.0693], ["C", 0.6667, 0.5, 0.0693], ["C", 0.8333, 0.8333, 0.0693], ["C", 0.6667, 1.0, 0.0693], ["C", 0.8333, 0.3333, 0.0693], ["C", 0.0, 0.6667, 0.0693], ["C", 0.0, 0.1667, 0.0693], ["Si", 0.1667, 0.5, 0.1111], ["Si", 0.3333, 0.8333, 0.1111], ["Si", 0.1667, 1.0, 0.1111], ["Si", 0.3333, 0.3333, 0.1111], ["Si", 0.5, 0.6667, 0.1111], ["Si", 0.5, 0.1667, 0.1111], ["Si", 0.6667, 0.5, 0.1111], ["Si", 0.8333, 0.8333, 0.1111], ["Si", 0.6667, 1.0, 0.1111], ["Si", 0.8333, 0.3333, 0.1111], ["Si", 0.0, 0.6667, 0.1111], ["Si", 0.0, 0.1667, 0.1111], ["C", 0.1667, 0.6667, 0.125], ["C", 0.3333, 0.0, 0.125], ["C", 0.1667, 0.1667, 0.125], ["C", 0.3333, 0.5, 0.125], ["C", 0.5, 0.8333, 0.125], ["C", 0.5, 0.3333, 0.125], ["C", 0.6667, 0.6667, 0.125], ["C", 0.8333, 0.0, 0.125], ["C", 0.6667, 0.1667, 0.125], ["C", 0.8333, 0.5, 0.125], ["C", 0.0, 0.8333, 0.125], ["C", 0.0, 0.3333, 0.125], ["Si", 0.1667, 0.6667, 0.1667], ["Si", 0.3333, 0.0, 0.1667], ["Si", 0.1667, 0.1667, 0.1667], ["Si", 0.3333, 0.5, 0.1667], ["Si", 0.5, 0.8333, 0.1667], ["Si", 0.5, 0.3333, 0.1667], ["Si", 0.6667, 0.6667, 0.1667], ["Si", 0.8333, 0.0, 0.1667], ["Si", 0.6667, 0.1667, 0.1667], ["Si", 0.8333, 0.5, 0.1667], ["Si", 0.0, 0.8333, 0.1667], ["Si", 0.0, 0.3333, 0.1667], ["C", 1.0, 0.5, 0.1804], ["C", 0.1667, 0.8333, 0.1804], ["C", 0.0, 0.0, 0.1804], ["C", 0.1667, 0.3333, 0.1804], ["C", 0.3333, 0.6667, 0.1804], ["C", 0.3333, 0.1667, 0.1804], ["C", 0.5, 0.5, 0.1804], ["C", 0.6667, 0.8333, 0.1804], ["C", 0.5, 1.0, 0.1804], ["C", 0.6667, 0.3333, 0.1804], ["C", 0.8333, 0.6667, 0.1804], ["C", 0.8333, 0.1667, 0.1804], ["Si", 1.0, 0.5, 0.2222], ["Si", 0.1667, 0.8333, 0.2222], ["Si", 0.0, 0.0, 0.2222], ["Si", 0.1667, 0.3333, 0.2222], ["Si", 0.3333, 0.6667, 0.2222], ["Si", 0.3333, 0.1667, 0.2222], ["Si", 0.5, 0.5, 0.2222], ["Si", 0.6667, 0.8333, 0.2222], ["Si", 0.5, 1.0, 0.2222], ["Si", 0.6667, 0.3333, 0.2222], ["Si", 0.8333, 0.6667, 0.2222], ["Si", 0.8333, 0.1667, 0.2222], ["C", 0.1667, 0.6667, 0.2361], ["C", 0.3333, 0.0, 0.2361], ["C", 0.1667, 0.1667, 0.2361], ["C", 0.3333, 0.5, 0.2361], ["C", 0.5, 0.8333, 0.2361], ["C", 0.5, 0.3333, 0.2361], ["C", 0.6667, 0.6667, 0.2361], ["C", 0.8333, 0.0, 0.2361], ["C", 0.6667, 0.1667, 0.2361], ["C", 0.8333, 0.5, 0.2361], ["C", 0.0, 0.8333, 0.2361], ["C", 0.0, 0.3333, 0.2361], ["H", 0.1667, 0.6667, 0.2597], ["H", 0.3333, 0.0, 0.2597], ["H", 0.1667, 0.1667, 0.2597], ["H", 0.3333, 0.5, 0.2597], ["H", 0.5, 0.8333, 0.2597], ["H", 0.5, 0.3333, 0.2597], ["H", 0.6667, 0.6667, 0.2597], ["H", 0.8333, 0.0, 0.2597], ["H", 0.6667, 0.1667, 0.2597], ["H", 0.8333, 0.5, 0.2597], ["H", 0.0, 0.8333, 0.2597], ["H", 0.0, 0.3333, 0.2597], ["O", 0.7441, 0.7359, 0.6978], ["Ta", 0.845, 0.8802, 0.8729], ["Ta", 0.0222, 0.7153, 0.8273], ["O", 0.6882, 0.3542, 0.9644], ["Ti", 0.3923, 0.3842, 0.8042], ["O", 0.6927, 0.8474, 0.6421], ["O", 0.1899, 0.6944, 0.8109], ["O", 0.1809, 0.5065, 0.6883], ["O", 0.7037, 0.3904, 0.7458], ["O", 0.9526, 0.6448, 0.9109], ["O", 0.8541, 0.5395, 0.8071], ["O", 0.3852, 0.52, 0.9183], ["O", 0.6849, 0.3419, 0.6408], ["O", 0.6466, 0.5052, 0.9181], ["O", 0.1847, 0.624, 0.9094], ["Ta", 0.0226, 0.1549, 0.9381], ["O", 0.7188, 0.2185, 0.8042], ["Ta", 0.5314, 0.0501, 0.8071], ["O", 0.1647, 0.3318, 0.964], ["O", 0.317, 0.6021, 0.7539], ["O", 0.8334, 0.1855, 0.6409], ["Ta", 0.9011, 0.507, 0.7254], ["O", 0.4672, 0.1763, 0.9141], ["Ta", 0.5824, 0.6822, 0.7214], ["O", 0.003, 0.6269, 0.6933], ["O", 0.9961, 0.5002, 0.6405], ["O", 0.8259, 0.6555, 0.9646], ["O", 0.1722, 0.2028, 0.91], ["O", 0.5136, 0.8943, 0.7858], ["Ta", 0.1573, 0.4043, 0.7612], ["O", 0.4838, 0.0017, 0.9632], ["O", 0.362, 0.8923, 0.9058], ["O", 0.9941, 0.99, 0.6388], ["O", 0.3068, 0.355, 0.7689], ["O", 0.2685, 0.8544, 0.7492], ["O", 0.2708, 0.231, 0.8284], ["Ta", 0.4984, 0.8732, 0.8812], ["O", 0.2518, 0.0446, 0.6962], ["O", 0.5361, 0.7788, 0.9113], ["O", 0.022, 0.3349, 0.9189], ["O", 0.4435, 0.5497, 0.6988], ["Ta", 0.5694, 0.3421, 0.8933], ["Ta", 0.8285, 0.2145, 0.8977], ["O", 0.1648, 0.3367, 0.6389], ["Ta", 0.2183, 0.5062, 0.9328], ["O", 0.3274, 0.1514, 0.9648], ["Ta", 0.8396, 0.5141, 0.9406], ["Ti", 0.7176, 0.5221, 0.7708], ["O", 0.3859, 0.0804, 0.7929], ["O", 0.3204, 0.1358, 0.6399], ["O", 0.7726, 0.3537, 0.9099], ["O", 0.3536, 0.7055, 0.8593], ["Ti", 0.165, 0.6434, 0.6709], ["O", 0.0241, 0.0556, 0.8619], ["Ta", 0.3351, 0.0108, 0.9396], ["Ta", 0.5962, 0.6636, 0.9329], ["O", 0.1398, 0.809, 0.8603], ["Ti", 0.2147, 0.959, 0.772], ["O", 0.3766, 0.5435, 0.8166], ["Ta", 0.1315, 0.1265, 0.7119], ["Ta", 0.8437, 0.8472, 0.6629], ["O", 0.1937, 0.8476, 0.9647], ["Ta", 0.3166, 0.9808, 0.6643], ["O", 0.0701, 0.858, 0.7988], ["O", 0.8595, 0.2474, 0.8579], ["O", 0.4862, 0.0098, 0.6419], ["O", 0.8784, 0.0608, 0.9074], ["O", 0.6387, 0.069, 0.896], ["O", 0.5442, 0.8366, 0.7272], ["O", 0.026, 0.4694, 0.7458], ["O", 0.0128, 0.0135, 0.9643], ["O", 0.167, 0.8315, 0.6401], ["Ti", 0.1408, 0.7731, 0.8992], ["O", 0.8429, 0.6946, 0.6412], ["O", 0.6829, 0.8823, 0.8604], ["O", 0.0683, 0.2374, 0.7367], ["O", 0.8757, 0.755, 0.8479], ["O", 0.8637, 0.1631, 0.9624], ["O", 0.9591, 0.9953, 0.6939], ["O", 0.1619, 0.939, 0.9153], ["O", 0.4657, 0.4933, 0.6414], ["Ti", 0.8336, 0.3385, 0.6594], ["O", 0.1629, 0.0576, 0.7497], ["O", 0.3076, 0.6369, 0.9646], ["O", 0.5721, 0.4178, 0.8004], ["O", 0.495, 0.9945, 0.8452], ["O", 0.1663, 0.3896, 0.861], ["O", 0.3046, 0.6398, 0.641], ["O", 0.8113, 0.3369, 0.6979], ["O", 0.4131, 0.3403, 0.8762], ["O", 0.6641, 0.8083, 0.9632], ["O", 0.0961, 0.3995, 0.7998], ["Ta", 0.1994, 0.238, 0.8665], ["O", 0.3037, 0.8193, 0.6858], ["O", 0.9898, 0.5082, 0.9636], ["Ti", 0.3975, 0.7937, 0.7534], ["Ti", 0.3034, 0.4509, 0.6663], ["O", 0.5145, 0.5227, 0.9652], ["O", 0.6144, 0.6091, 0.7559], ["O", 0.6738, 0.3589, 0.8561], ["O", 0.7729, 0.772, 0.9076], ["Ta", 0.8194, 0.3735, 0.8321], ["Ta", 0.2235, 0.5598, 0.8328], ["O", 0.8932, 0.6465, 0.7508], ["O", 0.2471, 0.2867, 0.6893], ["O", 0.0074, 0.5229, 0.8465]]}, "definitions": "The barrier for holes is the channel's valence edge less the insulator's, and that for electrons is the insulator's conduction edge less the channel's. By our own rule, the glass's valence edge passes over one filled level for every 20 anions, which in oxides usually puts it 0.2 to 0.7 eV under the highest, and with nitrogen can put it further. Its conduction edge passes over up to as many empty levels that are spread over fewer than ten atoms.", "run_times": ["r²SCAN and HSE06 on the channel's crystal (8 atoms): 8 s on 16 vCPUs (Intel Xeon).", "melt, quench and vibrations of the glass with PET-MAD, 6 runs (97 atoms): 1,392 to 2,177 s each on 4 vCPUs (AMD EPYC).", "r²SCAN relaxation of the glass in the DFT code, 6 runs (97 atoms): 193 to 1,051 s each on 16 vCPUs (AMD EPYC, Intel Xeon).", "levels of the glass in the DFT code, once with HSE06 and twice with dielectric-dependent PBE0, 6 runs (97 atoms): 262 to 552 s each on 16 vCPUs (AMD EPYC, Intel Xeon).", "melt and quench of the insulator on the channel with PET-MAD, 10 runs (274 atoms): 732 to 4,322 s each on 16 vCPUs (AMD EPYC, Intel Xeon).", "r²SCAN relaxation of the stack in the DFT code, 10 runs (370 atoms): 212 to 464 s each on 16 vCPUs (AMD EPYC)."]}